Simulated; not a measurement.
{"formula": "K2ZnHfO4", "space_group": "I-4", "property": "Bader charges", "method": {"name": "r²SCAN, with Bader's analysis of the density", "program": "our DFT code", "known_error": "In our tests on over 100 crystals, our DFT code's and VASP's mean charges of an element differed by 0.01 e in the median, and by about 0.3 e at most, in perchlorates, where our DFT code's match a calculation with all the electrons."}, "notes": ["A Bader charge is not an oxidation state: in a salt it's usually smaller, and in an alloy it also counts how the atoms share the space.", "Our own script averages the atoms' charges, and gives any maximum of the density on a bond between two like atoms of a non-metal or metalloid to those atoms.", "The values leave out spin–orbit coupling.", "The remaining notes are on the crystal's structure and ground state.", "The gap in r²SCAN is typically 20 to 30% too narrow, by our tests."], "structure": {"cell": {"a": 5.806, "c": 8.06}, "sites": [["K", "2a", 0, 0, 0], ["K", "2c", 0, 0.5, 0.25], ["Zn", "2b", 0, 0, 0.5], ["Hf", "2d", 0, 0.5, 0.75], ["O", "8g", 0.1454, 0.257, 0.6194]], "relaxed_in": "r²SCAN", "starting_structure": "a calculated one from the Alexandria database"}, "values": {"mean_charges_e": {"K": 0.84, "Zn": 1.3, "Hf": 2.49, "O": -1.37}, "mean_basin_volumes_Å3": {"K": 19.8, "Zn": 11.5, "Hf": 12.9, "O": 18.0}}, "ground_state": {"method": "r²SCAN", "program": "our DFT code", "energy_above_hull_meV_per_atom": 55, "magnetic_order": "none"}, "run_times": {"this_property": ["Our DFT code, r²SCAN single point with Bader charges (8 atoms, 7×7×7 k-mesh): 20 s on 4 vCPUs (Intel Xeon)."]}}